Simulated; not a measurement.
{"formula": "PbS", "space_group": "Fm-3m", "property": "an insulator's onset of absorption, refractive index and limiting solar efficiency", "method": {"name": "an absorption spectrum, starting from the crystal as relaxed in r²SCAN+rVV10", "program": "dft", "settings": {"gap": "own", "wavelength": 589, "thickness": 500}, "run_in": "r²SCAN+rVV10", "by_quantity": ["optical gap: r²SCAN+rVV10 with independent particles and r²SCAN+rVV10's gap, where absorption reaches 1 per μm", "birefringence: r²SCAN+rVV10 with independent particles and r²SCAN+rVV10's gap, at long wavelengths; in size", "electronic permittivity: r²SCAN+rVV10 with independent particles and r²SCAN+rVV10's gap", "refractive index: r²SCAN+rVV10 with independent particles and r²SCAN+rVV10's gap, at long wavelengths"], "in_general": "Direct transitions are summed as independent particles, usually on r²SCAN's bands, and all are moved by one shift, to the chosen method's least direct gap. Excitons, local fields, phonons and spin–orbit coupling are left out. Abbe numbers are typically a quarter too high, and absorption near the edge is often only half the measured. The DFT code gives the shifted dielectric function and the gap's transitions, from few k-points, since it interpolates by k·p theory. Our own scripts work out the absorption, indices, Kane energy and a film's limiting efficiency under NREL's ASTM G173 spectrum."}, "notes": ["With Pb, spin–orbit coupling could lower the edge by anything from almost nothing to about 1.2 eV, depending on which states form it, and any change that the coupling has been found to make in this crystal's gap is a guide to how much. If p, d or f levels of Pb form a band edge, spin–orbit coupling mixes them, which can brighten a weak or forbidden transition, though not one that parity forbids."], "structure": {"cell": {"a": 5.941}, "sites": [["Pb", "4a", 0, 0, 0], ["S", "4b", 0.5, 0.5, 0.5]], "relaxed_in": "r²SCAN+rVV10", "starting_structure": "a measured one from the Crystallography Open Database"}, "values": {"photon_energy_at_which_absorption_reaches_1_per_μm_in_eV": 0.81, "height_of_the_onset_of_absorption_above_the_band_gap_in_eV": 0.22, "Kane_energy_of_the_transition_across_the_least_direct_gap_in_eV": 0.91, "spread_of_the_onset_of_absorption_between_polarisations_in_eV": 0, "absorption_coefficient_at_589_nm_in_per_μm": 18.5, "limiting_solar_efficiency_of_a_film_500_nm_thick_in_%": 16.1, "refractive_index_at_589_nm": 4.66, "refractive_index_at_589_nm_if_that_lies_below_the_direct_gap": null, "long-wave_refractive_index_by_independent_particles": 3.83, "electronic_permittivity_by_independent_particles": 14.66, "birefringence_at_589_nm": 0, "birefringence_at_589_nm_if_that_lies_below_the_direct_gap": null, "long-wave_birefringence_by_independent_particles": 0, "Abbe_number": null}, "notes_on_the_results": {"notes": ["Optical spectrum by independent particles, in the DFT code with r²SCAN+rVV10, without excitons, local fields, phonons or spin–orbit coupling. The least direct gap is the same as in r²SCAN+rVV10, 0.59 eV. That is also its band gap.", "The transition across r²SCAN+rVV10's least direct gap, at L, is weak: its Kane energy 2|p|²/m is 0.91 eV, as a mean over polarisations. The first one at that point whose mean Kane energy is 1 eV or more lies 1.58 eV higher.", "Averaged over polarisations, absorption reaches 1 per μm (10⁴ cm⁻¹) at 0.81 eV, which is 0.22 eV above the band gap of 0.59 eV, and 10 per μm at 1.84 eV. At 589 nm (2.10 eV) it is 19 per μm.", "Up to 8 eV, the mean ε₂ has peaks of 32 at 3.4 eV and 4.0 at 7.7 eV.", "With the ions held, the mean permittivity is 14.66 in the static limit, for a long-wave index of 3.83. At 589 nm the refractive index is 4.66. That photon's energy lies above the direct gap, so the index there is the real part of a complex one, and can change fast with the wavelength. The index rises by 0.4326 from 656 to 486 nm, for an Abbe number of 8.5, which doesn't count, since the crystal absorbs at or near those wavelengths.", "Sunlight (AM1.5G) offers 63.0 mA/cm² above the band gap of 0.59 eV, of which a film 500 nm thick on a mirror, with no reflection at its front, absorbs 55.6. With only the radiative loss of a perfect absorber with that gap, the film's efficiency would be 16.1%."]}, "run_times": {"this_calculation": ["r²SCAN+rVV10 single point with independent-particle optics, 2 runs (2 atoms, 9×9×9 k-mesh): 4 s (1 k-point for the optics, 4 empty bands) and 7 s (11 empty bands) on 4 vCPUs (Intel Xeon)."]}}